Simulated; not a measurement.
{"formula": "MgAlIO6", "space_group": "P-31c", "property": "electric field gradients and quadrupole couplings", "method": {"name": "r²SCAN", "program": "dft", "known_error": "In our tests on 74 crystals, 83 quadrupole couplings of various elements lay typically 10% from the measured ones, and within 25% four times in five, though small ones can be far off."}, "notes": ["The gradients are for atoms at rest. Vzz is the tensor's principal value of largest size. A coupling is the size of eQVzz/h, for the isotope's tabulated quadrupole moment Q (Stone, IAEA, INDC(NDS)-0833, 2021).", "Spin–orbit coupling is left out, which can move the gradients at and beside I. In our tests it moved some heavy elements' by next to nothing, and Bi's in Bi₂Se₃ by over half.", "The remaining notes are on the crystal's structure and ground state.", "The gap in r²SCAN is typically 20 to 30% too narrow, by our tests."], "values": {"sites": {"Mg": {"Vzz_1e21_V_per_m2": -0.155, "asymmetry": 0.0, "isotope": "25Mg", "quadrupole_coupling_size_MHz": 0.745, "highest_NQR_line_MHz": 0.223}, "Al": {"Vzz_1e21_V_per_m2": 0.67, "asymmetry": 0.0, "isotope": "27Al", "quadrupole_coupling_size_MHz": 2.38, "highest_NQR_line_MHz": 0.714}, "I": {"Vzz_1e21_V_per_m2": 1.56, "asymmetry": 0.0, "Vzz_axis": "along c", "isotope": "127I", "quadrupole_coupling_size_MHz": 25.9, "highest_NQR_line_MHz": 7.77}, "O": {"Vzz_1e21_V_per_m2": 13.8, "asymmetry": 0.51, "isotope": "17O", "quadrupole_coupling_size_MHz": 8.57, "highest_NQR_line_MHz": 2.46}}}, "structure": {"cell": {"a": 4.92, "c": 9.071}, "sites": [["Mg", "2b", 0, 0, 0], ["Al", "2c", "1/3", "2/3", 0.25], ["I", "2d", "2/3", "1/3", 0.25], ["O", "12i", 0.0036, 0.3598, 0.6364]], "relaxed_in": "r²SCAN", "starting_structure": "a calculated one from the Alexandria database"}, "ground_state": {"method": "r²SCAN", "program": "dft", "energy_above_hull_meV_per_atom": 0, "magnetic_order": "none"}, "notes_on_the_results": {"notes": ["By Löwdin's projections, I's p orbital along the axis of Vzz holds 0.82 electrons, and the two across it 0.82 each on average. These counts move charge from anions to cations, so they compare only between sites with like neighbours, and to about 0.03 electron. In our tests an imbalance of under 0.2 electron followed the gradient poorly."]}, "run_times": {"this_property": ["r²SCAN single point with electric field gradients (18 atoms, 256 k-points): 16 s on 4 vCPUs (Intel Xeon).", "r²SCAN single point (18 atoms, 256 k-points): 15 s on 4 vCPUs (Intel Xeon).", "Together these used 2.1 vCPU-minutes."]}}